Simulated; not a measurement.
{"formula": "TlPb2OsO6", "space_group": "P2_1/c", "property": "relaxed structure and formation energy", "method": {"name": "r²SCAN", "program": "dft", "known_error": "On oxides and halides in our tests, it missed measured formation enthalpies by 0.07 eV per atom and volumes by 1% on average. Its competing phases and elements may have used any of our builds. Put on one zero, their energies agreed within 0.13 meV per atom in nine of ten, but about one magnetic run in fifty ended in another state."}, "notes": ["The values with spin–orbit coupling rest on a further run, with no atom moved and the spins started along c. All the others leave it out. In our tests on four compounds of Pb, formation energies lay 0.12 eV per atom below measured enthalpies on average without the coupling, and 0.03 below with it.", "The hull is built from a list of measured and predicted phases of these elements, in the same method. Most of those were relaxed by a learned potential and then loosely by DFT, which in a few left the potential's cell as it was.", "In our tests the cohesive energies of 22 transition metals missed by 0.4 eV per atom on average, and a compound carries its elements' errors in proportion.", "Without spin–orbit coupling, which lowers free atoms of Tl, Pb, Bi and Po, the cohesive energy is too high.", "The states at the Fermi level are averaged over about 0.1 eV.", "A label such as O1 counts that element's sites, in the structure's order.", "The formation energy is relative to hcp Tl, fcc Pb, hcp Os and O₂ molecules.", "Our list of phases has no other structure of this formula, so none was compared.", "Without a U, r²SCAN can turn an insulating oxide or halide with moments into a metal.", "The magnetic orders were compared without spin–orbit coupling, which is strong on Os, and can change which is lowest.", "r²SCAN can give a metal moments that are too large, or that the real one lacks, and can choose the wrong order."], "structure": {"cell": {"a": 5.677, "b": 6.698, "c": 9.918, "beta": 124.08}, "sites": [["Tl", "2a", 0, 0, 0], ["Pb", "4e", 0.2236, 0.0226, 0.7273], ["Os", "2d", 0.5, 0, 0.5], ["O", "4e", 0.1921, 0.1407, 0.4903], ["O", "4e", 0.2312, 0.6925, 0.8659], ["O", "4e", 0.4352, 0.1329, 0.3141]], "relaxed_in": "r²SCAN", "before_relaxation": {"source": "a calculated one from the Alexandria database", "space_group": "P2_1/c", "cell": {"a": 5.762, "b": 6.661, "c": 10.222, "beta": 123.6}, "sites": [["Tl", "2a", 0, 0, 0], ["Pb", "4e", 0.219, 0.0239, 0.7225], ["Os", "2d", 0.5, 0, 0.5], ["O", "4e", 0.1938, 0.1436, 0.4892], ["O", "4e", 0.235, 0.7006, 0.8729], ["O", "4e", 0.4339, 0.13, 0.315]]}}, "values": {"formation_energy_eV_per_atom": -1.129, "energy_above_hull_meV_per_atom": 14, "cohesive_energy_eV_per_atom": 4.42, "band_gap_eV": 0.0, "states_at_fermi_level_per_eV_per_atom": 0.2, "unenhanced_sommerfeld_coefficient_mJ_per_K2_per_mol_of_atoms": 0.47, "density_g_per_cm3": 9.62, "volume_Å3_per_atom": 15.62, "magnetic_order": "ferromagnetic", "kind_of_order_is_decided_in_this_method": true, "net_moment_μB_per_formula_unit": 1.0, "formation_energy_with_spin_orbit_eV_per_atom": -1.055, "band_gap_with_spin_orbit_eV": 0.0, "states_at_fermi_level_with_spin_orbit_per_eV_per_atom": 0.23, "dimensions_of_bonding": 3, "is_polar": false, "nearest_neighbours_Å": {"Os–O": 1.87, "Pb–O": 2.39, "Tl–O": 2.67}, "neighbours": {"Tl": "6 O (2 at 2.67, 2 at 2.82 and 2 at 3.11 Å) [2 more O at 3.35 Å]", "Pb": "6 O at 2.39 to 2.59 Å", "Os": "6 O (2 at 1.87, 2 at 1.89 and 2 at 1.94 Å) [OsO₆ octahedron, angles 87 to 93°]", "O1": "1 Os at 1.94 Å, 2 Pb at 2.39 Å and 1 Tl at 2.67 Å", "O2": "1 Os at 1.87 Å, 2 Pb at 2.48 and 2.59 Å and 1 Tl at 3.11 Å", "O3": "1 Os at 1.89 Å, 2 Pb at 2.43 and 2.52 Å and 1 Tl at 2.82 Å"}, "shortest_distances_of_other_pairs_Å": {"Pb–Os": 3.4, "Tl–Pb": 3.58, "Pb–Pb": 3.75}, "lowest_mixture_of_other_formulas": [{"formula": "Pb2OsO5", "space_group": "Immm", "share_of_atoms": 0.4, "formation_energy_eV_per_atom": -1.216, "structure_is_by_analogy": true}, {"formula": "Tl2OsO5", "space_group": "P6_3/m", "share_of_atoms": 0.4, "formation_energy_eV_per_atom": -1.019, "structure_is_by_analogy": true}, {"formula": "PbO", "space_group": "P4/nmm", "share_of_atoms": 0.2, "formation_energy_eV_per_atom": -1.248, "structure_is_from": "the Materials Project"}], "energy_above_that_mixture_meV_per_atom": 14}, "notes_on_the_results": {"notes": ["DFT reaches this structure both by itself and after a learned potential has taken the relaxation's first steps. No distortion of lower symmetry was looked for, except any that an order of spins or orbitals brings, so the crystal may be unstable against one.", "Through its 6 O, Tl shares faces with 2 Pb, and corners with 6 Pb and 6 Os. Through its 6 O, Pb shares a face with 1 Tl, edges with 1 Pb and 2 Os, and corners with 3 Tl, 4 Pb (Pb–O–Pb 119 to 127°) and 2 Os. Through its 6 O, Os shares edges with 4 Pb, and corners with 6 Tl and 4 Pb.", "The relaxed crystal is itself among the listed phases, one from Alexandria.", "It has no gap, as the valence and conduction bands overlap, by at least 0.51 eV.", "With spin–orbit coupling it has no gap, as the valence and conduction bands, of both spins together, overlap by at least 0.46 eV. Without it there is none, as they overlap by at least 0.51 eV. The two overlaps come from different k-points, so a change in them needn't all be the coupling's."]}, "run_times": {"relaxation_and_ground_state": ["The learned potential PET-MAD, first guess at the structure, which DFT may not use (20 atoms): 14 s on 4 vCPUs (Intel Xeon).", "r²SCAN single point, 2 runs (20 atoms, 36 k-points, spin-polarised): 45 to 46 s each on 4 vCPUs (Intel Xeon).", "r²SCAN single point, 14 runs (light settings): from 12 s (20 atoms, 96 k-points, spin-polarised) to 68 s (80 atoms, 32 k-points, spin-polarised) on 16 vCPUs (Intel Xeon), summing to 8.2 min.", "r²SCAN relaxation, 8 runs (spin-polarised): from 18 s (20 atoms, 48 k-points, 5 steps) to 11 min (80 atoms, 36 k-points, 15 steps) on 16 vCPUs (Intel Xeon), summing to 25 min.", "r²SCAN single point with band energies, 4 runs (20 atoms, 288 k-points, spin-polarised): from 44 s (bands at 5 k-points) to 88 s (bands at 28 k-points) on 16 vCPUs (Intel Xeon), summing to 4.4 min.", "r²SCAN single point with density of states (20 atoms, 60 k-points, 480-point k-mesh for the density of states, spin-polarised): 43 s on 16 vCPUs (Intel Xeon).", "r²SCAN+SOC single point with density of states (20 atoms, 60 k-points, 480-point k-mesh for the density of states): 2.5 min on 16 vCPUs (Intel Xeon).", "r²SCAN+SOC single point with band energies (20 atoms, 60 k-points, bands at 18 k-points): 57 s on 16 vCPUs (Intel Xeon).", "Together these used 11 vCPU-hours."]}}